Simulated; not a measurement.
{"formula": "CoS", "space_group": "P4/nmm", "property": "band gap", "method": {"name": "HSE06, without phonons or spin–orbit coupling", "program": "dft", "known_error": "In our tests HSE06 left no gap in two magnets that are measured to have one of about 1 eV or more."}, "notes": ["The calculation keeps the crystal's symmetry, so it could miss a gap that needs orbitals or charges to order, or atoms to pair.", "The remaining notes are on the crystal's structure and ground state.", "Without a U, r²SCAN+rVV10 can turn an insulating sulfide or selenide with moments into a metal, as r²SCAN did GaV₄S₈ in our tests, though most such metals had no gap in HSE06 either.", "r²SCAN+rVV10 can give a metal moments that are too large, or that the real one lacks, and can choose the wrong order."], "caution": "The crystal's structure or ground state is in some doubt; see the notes after the results.", "values": {"band_gap_eV": 0.0, "sizes_of_the_largest_moments_within_atomic_spheres_μB": {"Co": 0.72}}, "structure": {"origin_choice": 2, "cell": {"a": 3.606, "c": 4.82}, "sites": [["Co", "2a", 0.75, 0.25, 0], ["S", "2c", 0.25, 0.25, 0.2455]], "relaxed_in": "r²SCAN+rVV10", "starting_structure": "a calculated one from the Alexandria database"}, "ground_state": {"method": "r²SCAN+rVV10", "program": "dft", "energy_above_hull_meV_per_atom": 134, "band_gap_eV": 0.0, "magnetic_order": "antiferromagnetic", "kind_of_order_is_decided_in_this_method": false}, "notes_on_the_results": {"notes": ["The remaining notes are on the crystal's structure and ground state.", "The crystal's relaxation began in space group P2_1/m with 4 atoms in the primitive cell, and ended within 0.03 Å of the higher symmetry of space group P4/nmm.", "The crystal lies 134 meV per atom above another structure of this formula, one from our own calculations in space group F-43m.", "The magnetic order is undecided, since the lowest states are too close to rank with confidence."]}, "run_times": {"this_property": ["HSE06 single point with band energies, 2 runs (8 atoms, 128 k-points, bands at 7 k-points, spin-polarised): 27 to 30 s each on 16 vCPUs (AMD EPYC).", "PBEsol+U single point, 4 runs (8 atoms, 16 k-points, spin-polarised): 7 to 21 s each on 4 vCPUs (Intel Xeon), summing to 47 s.", "PBEsol+U search for the lowest filling of the orbitals (8 atoms, 16 k-points, spin-polarised, light settings): 1.9 min on 4 vCPUs (Intel Xeon).", "Together these used 26 vCPU-minutes."]}}